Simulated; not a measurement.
{"series": "The resistance of the Σ3 (774)/(558)[1-10] asymmetric tilt boundary in cubic conductors", "what_changes": "the conductor, and with it any crystal structure and the boundary's lowest form, such as which element lies on its plane", "about": "These values are gathered from the members' own records, and the series may have further members that aren't given here. A pair of members is compared in the methods that have both. The methods disagree on it if two put it in opposite orders, each by more than any stated margin, and it's otherwise too close to tell if one is within that margin. Signs are counted likewise. A percentage is null where the mean size is within the margin. Agreement between methods doesn't show that they're right.", "quantities": [{"quantity": "the specific resistance at 300 K, in fΩ m²", "methods_and_checks": [{"for": ["Mo (bcc)", "Nb (bcc)"], "about": "Landauer transmission from plane-wave DFT, in r²SCAN, PBEsol and LAK (the meta-GGA of Lebeda, Aschebrock and Kümmel), across one flat, ordered boundary that r²SCAN relaxed from potentials' proposals. The resistance leaves out the perfect crystals' ballistic one. This method missed its lab check. As a share of what measured polycrystals show for each boundary crossed, which is itself uncertain by up to twofold, the median resistance of clean coincidence boundaries was about 90% in Al, 20% in Cu and 20% in Ni. Against less certain measurements it was about 50% in Au and 80% in Mo. Aluminium's coherent twin resisted 9 times as much as in its one measurement, in each of two programs. Earlier studies by this method missed too, as real boundaries in bulk metals resisted more than the calculated ones."}, {"for": ["Ta (bcc)", "W (bcc)"], "about": "Landauer transmission from plane-wave DFT, in r²SCAN, PBEsol, LAK (the meta-GGA of Lebeda, Aschebrock and Kümmel) and PBEsol+SOC (with spin–orbit coupling), across one flat, ordered boundary that r²SCAN relaxed from potentials' proposals. The resistance leaves out the perfect crystals' ballistic one. This method missed its lab check. As a share of what measured polycrystals show for each boundary crossed, which is itself uncertain by up to twofold, the median resistance of clean coincidence boundaries was about 90% in Al, 20% in Cu and 20% in Ni. Against less certain measurements it was about 50% in Au and 80% in Mo. Aluminium's coherent twin resisted 9 times as much as in its one measurement, in each of two programs. Earlier studies by this method missed too, as real boundaries in bulk metals resisted more than the calculated ones."}], "members": [{"member": "Mo (bcc)", "note": "In the transmission's longer slab r²SCAN leaves a force of 0.13 eV/Å on a relaxed atom.", "r²SCAN": 0.846, "PBEsol": 0.825, "LAK": 0.873}, {"member": "Nb (bcc)", "note": "The bicrystal in which it was searched was distorted even in its grains' middles, so thicker grains may have another form. In the transmission's longer slab r²SCAN leaves a force of 0.14 eV/Å on a relaxed atom.", "r²SCAN": 0.706, "PBEsol": 0.684, "LAK": 0.731}, {"member": "Ta (bcc)", "note": "The bicrystal in which it was searched was distorted even in its grains' middles, so thicker grains may have another form. In the transmission's longer slab r²SCAN leaves a force of 0.12 eV/Å on a relaxed atom.", "r²SCAN": 1.08, "PBEsol": 0.993, "LAK": 1.22, "PBEsol+SOC": 1.01}, {"member": "W (bcc)", "note": "In the transmission's longer slab r²SCAN leaves a force of 0.13 eV/Å on a relaxed atom.", "r²SCAN": 1.49, "PBEsol": 1.41, "LAK": 1.72, "PBEsol+SOC": 1.51}], "agreement": {"margin": 0.02, "all methods": {"on_each_member's_sign": {"agree": 4, "disagree": 0}, "on_each_pair's_order": {"agree": 6, "disagree": 0}}, "PBEsol against r²SCAN": {"on_each_member's_sign": {"agree": 4, "disagree": 0}, "on_each_pair's_order": {"agree": 6, "disagree": 0}, "mean_difference": -0.0525, "mean_absolute_difference_as_percent_of_the_mean_size": 5.1, "mean_absolute_difference_in_changes_between_members_as_percent_of_their_mean_size": 9.9}, "LAK against r²SCAN": {"on_each_member's_sign": {"agree": 4, "disagree": 0}, "on_each_pair's_order": {"agree": 6, "disagree": 0}, "mean_difference": 0.105, "mean_absolute_difference_as_percent_of_the_mean_size": 10.2, "mean_absolute_difference_in_changes_between_members_as_percent_of_their_mean_size": 28.2}, "PBEsol+SOC against r²SCAN": {"on_each_member's_sign": {"agree": 2, "disagree": 0}, "on_each_pair's_order": {"agree": 1, "disagree": 0}, "mean_difference": -0.025, "mean_absolute_difference_as_percent_of_the_mean_size": 3.5, "mean_absolute_difference_in_changes_between_members_as_percent_of_their_mean_size": 22.0}}}]}